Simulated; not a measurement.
{"formula": "LiCd2CrF8", "space_group": "Cmmm", "property": "electric field gradients and quadrupole couplings", "method": {"name": "r²SCAN+U (U = 1 eV on Cr)", "program": "dft", "known_error": "In our tests on 74 crystals, none a known magnet or with a U, 83 quadrupole couplings lay typically 10% from the measured ones, but small ones can be far off, and in four salts with nearly degenerate d orbitals Fe's Mössbauer splittings were mostly 1.6 to 3 times too large."}, "notes": ["The gradients are for atoms at rest. Vzz is the tensor's principal value of largest size. A coupling is the size of eQVzz/h, for the isotope's tabulated quadrupole moment Q (Stone, IAEA, INDC(NDS)-0833, 2021). A site's number counts its element's sites in the structure's order.", "The gradients are those of the magnetic state, whose order, uneven filling of the orbitals or slight distortion can give a site a gradient or an asymmetry that the structure's symmetry forbids. Where it makes a site's atoms differ, the largest is given. An NQR line leaves out the hyperfine field of that order, which would split it.", "The remaining notes are on the crystal's structure and ground state.", "In our tests on five chlorides and bromides, the gap in r²SCAN with a U was up to 1.5 eV too narrow. We have tested no fluoride, whose gap may be several eV too narrow.", "r²SCAN+U can choose the wrong magnetic order, or give one to a crystal that really has none."], "caution": "Some of these results are doubtful; see the notes after them.", "structure": {"cell": {"a": 6.697, "b": 6.961, "c": 6.739}, "sites": [["Li", "2a", 0, 0, 0], ["Cd", "4l", 0, 0.5, 0.2426], ["Cr", "2d", 0, 0, 0.5], ["F", "4g", 0.2822, 0, 0], ["F", "4h", 0.2861, 0, 0.5], ["F", "8n", 0, 0.1824, 0.2866]], "relaxed_in": "r²SCAN+U (U = 1 eV on Cr)", "starting_structure": "a calculated one from the Alexandria database"}, "values": {"sites": {"Li": {"Vzz_1e21_V_per_m2": -0.24, "asymmetry": 0.56, "Vzz_axis": "along a (towards a neighbouring F)", "isotope": "7Li", "quadrupole_coupling_size_MHz": 0.237, "highest_NQR_line_MHz": 0.124}, "Cd": {"Vzz_1e21_V_per_m2": -2.74, "asymmetry": 0.3}, "Cr": {"Vzz_1e21_V_per_m2": -1.09, "asymmetry": 0.32, "isotope": "53Cr", "quadrupole_coupling_size_MHz": 3.97, "highest_NQR_line_MHz": 2.02}, "F1": {"Vzz_1e21_V_per_m2": -6.11, "asymmetry": 0.01}, "F2": {"Vzz_1e21_V_per_m2": 8.32, "asymmetry": 0.97}, "F3": {"Vzz_1e21_V_per_m2": 9.79, "asymmetry": 0.41}}}, "ground_state": {"method": "r²SCAN+U", "program": "dft", "energy_above_hull_meV_per_atom": 48, "magnetic_order": "ferromagnetic", "kind_of_order_is_decided_in_this_method": false}, "notes_on_the_results": {"notes": ["Where the asymmetry is near 1, Vzz's sign and axis say little.", "The remaining notes are on the crystal's structure and ground state.", "The magnetic order is undecided, since the lowest states are too close to rank with confidence.", "The gap depends on the order: in r²SCAN+U and on the same k-points, another state, with opposed spins and no net moment, has a gap that is 0.07 eV wider."]}, "run_times": {"this_property": ["r²SCAN+U single point with electric field gradients (12 atoms, 256 k-points, spin-polarised): 74 s on 4 vCPUs (Intel Xeon)."]}}